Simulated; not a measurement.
{"formula": "Ga5As3S3", "space_group": "Pmm2", "property": "doping limits", "method": {"name": "r²SCAN supercells of the charged native defects, at one k-point, corrected for their size, and set against HSE06's band edges", "program": "VASP 6.6.1, with our DFT code for the band edges and the permittivity, and pydefect 0.10.1 for the correction", "known_error": "Where two crystals' limits differed by 0.75 eV or more, the one with the lower value had reached the higher measured carrier density in 26 of 26 p-type pairs, mostly against three oxides, and 36 of 47 n-type ones, and in wide gaps the limits can be too hopeful by 0.7 eV or more."}, "notes": ["The limits are from vacancies of Ga, As and S; interstitial Ga, As and S; the antisites S on As, S on Ga, As on Ga, Ga on S, As on S and Ga on As. Net charges are in brackets, with any spin. With its electrons paired, each is taken at its usual charges, or, if it has none, at growing charges of both signs, up to one that is too great for it, and beyond 4 only as far as its ions' full charges lead. Unpaired electrons are tried where one of those states has a level for them. A listed state needn't be the defect's stable one anywhere in the gap, and at a high charge may include carriers that the host traps beside it. The supercell has 55 atoms, and its images lie 9.6 Å apart. There, at one mean-value k-point, away from Γ, VASP relaxed 101 defect structures with PBEsol, and then, with r²SCAN, each defect's best at each charge that it held. A relaxation stops, often at its first step in the second functional, once it is predicted to gain under 4 meV more in the first or 8 meV in the second, and that gain is counted. One that runs out of steps may have up to 50 meV left. The size correction (after Kumagai and Oba) uses a static permittivity of 10.2 to 12.7 by axis.", "A limit is the Fermi level at which the first of these native defects costs nothing, and says nothing of whether a dopant dissolves or is shallow.", "The remaining notes are on the crystal's structure and ground state.", "The gap in r²SCAN is typically 20 to 30% too narrow, by our tests."], "structure": {"cell": {"a": 3.884, "b": 11.606, "c": 5.577}, "sites": [["Ga", "1a", 0, 0, 0], ["Ga", "2g", 0, 0.3454, 0.0274], ["Ga", "2h", 0.5, 0.1748, 0.5042], ["As", "1c", 0.5, 0, 0.2597], ["As", "2g", 0, 0.1767, 0.7627], ["S", "1b", 0, 0.5, 0.7964], ["S", "2h", 0.5, 0.3401, 0.2738]], "relaxed_in": "r²SCAN", "starting_structure": "a calculated one, made by putting other elements into a structure from the Materials Project or the Crystallography Open Database and relaxing it with the learned potential PET-OMat"}, "values": {"host_band_gap_eV": 1.71, "p_type_limit_above_valence_band_eV": 0.23, "n_type_limit_below_conduction_band_eV": 0.24, "growth_for_these_limits": "the best for each doping"}, "ground_state": {"method": "r²SCAN", "program": "our DFT code", "energy_above_hull_meV_per_atom": 20, "magnetic_order": "none"}, "notes_on_the_results": {"notes": ["Aligned by the mean electrostatic potential, HSE06's valence-band top lies 0.19 eV below r²SCAN's, and its conduction-band bottom 0.23 eV above r²SCAN's, whose gap is 1.29 eV with the supercell's settings. The chemical potentials are bounded by the crystal's competing phases, calculated in our DFT code with r²SCAN at 0 K. Any lower form of its own formula is ignored. These energies put the crystal 20 meV per atom above its competing phases of other formulas, which is within the functional's error, so it is taken as level with them, which narrows the chemical potentials' range or fixes them.", "p-type limit: 0.23 eV, counted from the valence-band top into the gap. With the Fermi level there, S on As (+) costs nothing. By HSE06's edges that is too near the edge to tell whether p-type doping is hindered. This is with chemical potentials, counted from the elements at 0 K, of −0.91 eV for Ga, 0.00 eV for As and −0.75 eV for S, in equilibrium with elemental As, solid GaAs from the Materials Project and solid Ga₂S₃ from the Materials Project.", "In that growth, with the Fermi level at the valence-band top, the formation energies, in the order in which the donors would pin it, are −0.23 eV for S on As (+), −0.40 eV for interstitial Ga (3+), 0.48 eV for interstitial As (3+), 0.51 eV for As on Ga (2+), 0.57 eV for interstitial Ga (2+, spin 1/2), 1.02 eV for interstitial As (2+, spin 1/2), 2.12 eV for Ga on S (3+), 1.56 eV for the S vacancy (2+), 0.90 eV for As on Ga (+, spin 1/2), 2.91 eV for the As vacancy (3+), 1.29 eV for interstitial Ga (+), 2.72 eV for Ga on S (2+, spin 1/2), 1.38 eV for interstitial As (+), 2.91 eV for the As vacancy (2+, spin 1/2), 1.70 eV for Ga on S (+), 2.08 eV for the S vacancy (+, spin 1/2), 2.40 eV for the As vacancy (+) and 2.59 eV for S on Ga (+). Where a defect costs more at a greater charge, by these energies it never takes that charge with the Fermi level in the gap. S on As (+) has 4 Ga at 2.43 to 2.47 Å, where As had 4 Ga at 2.43 Å.", "n-type limit: 0.24 eV, counted from the conduction-band bottom into the gap. With the Fermi level there, As on S (−) costs nothing. By HSE06's edges that is too near the edge to tell whether n-type doping is hindered. This is with chemical potentials, counted from the elements at 0 K, of −0.60 eV for Ga, −0.31 eV for As and −0.95 eV for S, in equilibrium with solid GaAs from the Materials Project, solid Ga₂S₃ from the Materials Project and solid GaS from the Materials Project.", "In that growth, with the Fermi level at the conduction-band bottom, the formation energies, in the order in which the acceptors would pin it, are −0.24 eV for As on S (−), −0.13 eV for the Ga vacancy (3−), 0.42 eV for the Ga vacancy (2−, spin 1/2), 0.84 eV for the As vacancy (3−), 0.72 eV for the S vacancy (2−), 0.80 eV for Ga on As (2−), 0.61 eV for the S vacancy (−, spin 1/2), 1.47 eV for the As vacancy (2−, spin 1/2), 2.32 eV for Ga on S (3−), 1.91 eV for Ga on S (2−, spin 1/2), 2.10 eV for interstitial S (2−), 3.42 eV for interstitial As (3−), 1.40 eV for Ga on As (−, spin 1/2), 1.74 eV for Ga on S (−), 1.83 eV for interstitial As (−), 1.94 eV for the As vacancy (−), 3.92 eV for interstitial As (2−, spin 1/2) and 2.70 eV for interstitial S (−, spin 1/2). Where a defect costs more at a greater charge, by these energies it never takes that charge with the Fermi level in the gap. As on S (−) has 3 Ga at 2.38 to 2.43 Å, where S had 3 Ga at 2.31 to 2.38 Å, and lies 0.4 Å off the site.", "S on Ga (3+), S on Ga (2+), Ga on S (5+) and Ga on S (4+) are left out, since each doesn't hold that charge here, and takes electrons from the valence band or from distant atoms. Whether a defect holds a charge was tested only in PBEsol or r²SCAN, so a state that is left out might be held with the Fermi level between r²SCAN's band edge and HSE06's. A hole or an electron in a wide orbital that is made of a band's own states is taken to move with that band's edge from r²SCAN to HSE06. The formation energies above include that change, which is 0.23 eV for Ga on S (2−, spin 1/2)."]}, "run_times": {"this_property": ["Our DFT code, r²SCAN single point (11 atoms, 32 k-points): 12 s on 4 vCPUs (Intel Xeon).", "Our DFT code, HSE06 single point with band energies (11 atoms, 64 k-points, bands at 4 k-points): 1.8 min on 16 vCPUs (AMD EPYC).", "Our DFT code, r²SCAN single point with band energies (11 atoms, 72 k-points, bands at 4 k-points): 20 s on 4 vCPUs (Intel Xeon).", "Our DFT code, r²SCAN DFPT Γ-point phonons, permittivity and Born charges with their ground state (11 atoms, 100 k-points, further k-points of its own for the field's response): 2.2 min on 16 vCPUs (Intel Xeon).", "pydefect, finite-size charge corrections, 137 runs: 1 to 5 s each on 4 vCPUs, summing to 5.8 min.", "Its runs, timed or not, include those on the perfect crystal, and any on an element, but not those behind its hull of competing phases."]}}